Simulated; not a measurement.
{"formula": "Sr3Ni3Ga4", "space_group": "R3m", "property": "orbital make-up of the electronic states", "method": {"name": "r²SCAN, with Löwdin's projections of the states", "program": "our DFT code", "known_error": "In our tests on 61 crystals, our DFT code and VASP agreed within 0.05 eV on a centre and 1 point on a share nine times in ten, but another choice of orbitals often changes a share by 10 to 60% of itself, and typically moves a centre by 0.1 eV, or by 0.3 for an early metal's d and 0.7 for a metal's p."}, "notes": ["Our DFT code projects the states on free atoms' orbitals, made orthogonal by Löwdin's method, and our own script averages over energy, so counts and shares are approximate.", "A shell's centre is the mean energy of the middle 80% of its filled states, over all its element's atoms, and its marks are the means around their 10% and 90% points. Its count includes its share of the bonds, so a formally empty shell has one too.", "Energies are from the Fermi level, and states are counted down to −12 eV, or −17 for Ga 4s and Ga 4p. A shell may have gaps between its marks, so its centre is a mean and needn't be a level. Weight in a distant band can pull a mark far out, and the centre too.", "Densities of states are of both spins, and are converged to about 5%, except beside narrow peaks and in dips. Those at the Fermi level are averaged over about 0.1 eV, so beside a steep edge they take in its tail.", "The rest of the states lies in shells that aren't named, such as most elements' outer s, or in no orbital, as between the atoms. Most metals' empty p shells aren't projected on, so their neighbours' counts and shares take in part of that weight.", "The empty d shell of Sr is projected on for the shares, and not for the counts.", "The d shell of Sr is wide enough to take in part of the neighbours' states, so its weight at the Fermi level can be too high."], "values": {"filled_shells": {"Ni 3d": {"electrons_per_atom": 8.9, "centre_eV": -1.79, "lower_mark_eV": -2.8, "upper_mark_eV": -0.9}, "Ga 4s": {"electrons_per_atom": 1.4, "centre_eV": -6.35, "lower_mark_eV": -8.8, "upper_mark_eV": -2.5}, "Ga 4p": {"electrons_per_atom": 2.7, "centre_eV": -2.37, "lower_mark_eV": -5.8, "upper_mark_eV": -0.5}}, "states_at_the_fermi_level_per_eV_per_atom": 0.25, "mean_states_per_eV_per_atom_in_ranges_from_the_fermi_level": {"−1.5 to 0 eV": 0.95, "−0.3 to 0 eV": 0.36, "0 to 0.3 eV": 0.43, "0 to 1.5 eV": 0.48}, "shares_at_the_fermi_level_percent": {"Ga 4p": 35, "Ni 3d": 31, "Sr 4d": 21, "Ga 4s": 3, "the rest": 10}, "states_at_the_fermi_level_per_eV_per_atom_of_its_element": {"Sr 4d": 0.18, "Ni 3d": 0.26, "Ga 4s": 0.021, "Ga 4p": 0.22}}, "structure": {"cell": {"a": 10.31, "c": 6.942}, "sites": [["Sr", "9b", 0.1321, 0.8679, 0], ["Ni", "9b", 0.2494, 0.7506, 0.3217], ["Ga", "3a", 0, 0, 0.349], ["Ga", "9b", 0.1371, 0.8629, 0.4979]], "relaxed_in": "r²SCAN", "starting_structure": "a calculated one from the Open Quantum Materials Database"}, "ground_state": {"method": "r²SCAN", "program": "our DFT code", "energy_above_hull_meV_per_atom": 0, "magnetic_order": "none"}, "notes_on_the_results": {"notes": ["Within 1.5 eV of the Fermi level the density of states, per eV and atom and averaged over about 0.1 eV, is highest (2.15) at −1.35 eV. It stays above half of that from −2.63 to −1.18 eV, which reaches beyond those 1.5 eV. Within 1.5 eV of the Fermi level it is lowest (0.22) at −0.05 eV."]}, "run_times": {"this_property": ["Our DFT code, r²SCAN single point with density of states, 2 runs (10 atoms, 7×7×7 k-mesh, 12×12×12 k-mesh for the density of states): 38 to 42 s each on 16 vCPUs (AMD EPYC).", "Of these, the runs added for the analysis of the shells (methods run: r²SCAN) used 10 vCPU-minutes.", "Of these, the runs added for the analysis of the Fermi level (methods run: r²SCAN) used 11 vCPU-minutes.", "A calculation may also rest on runs that weren't added for it."]}}